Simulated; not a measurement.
{"formula": "CdBeSe2", "space_group": "Pna2_1", "property": "point defect", "of": {"defect": "interstitial Be"}, "method": {"name": "DD-RSH-CAM supercell at one k-point, with the atoms held where r²SCAN left them after a search in PBEsol, and corrected for its size", "program": "VASP 6.6.1, with our DFT code for the band gap and the permittivities, and pydefect 0.10.1 for the correction"}, "notes": ["Charges from +2 to −4 were calculated, in a supercell of 64 atoms whose images lie 12.4 Å apart. There, at one mean-value k-point, away from Γ, VASP relaxed 16 defect structures with PBEsol, and then, with r²SCAN, the best at each charge that the defect held. A relaxation stops, often at its first step in the second functional, once it is predicted to gain under 4 meV more in the first or 8 meV in the second, and that gain is counted. One that runs out of steps may have up to 50 meV left. The size correction (after Kumagai and Oba) uses a static permittivity of 9.0 to 9.7 by axis.", "Each charge's spin was chosen at a k-point that splits degenerate levels, and in PBEsol unless another came close there, so a higher one may be the true one. Only its likeliest places were calculated, so a lower one may have been missed. Only the nearest neighbours are listed, so longer bonds may be left out.", "The remaining notes are on the crystal's structure and ground state.", "The gap in r²SCAN is typically 20 to 30% too narrow, by our tests."], "caution": "Some of these results are doubtful; see the notes after them.", "structure": {"cell": {"a": 6.785, "b": 8.032, "c": 6.525}, "sites": [["Cd", "4a", 0.0887, 0.1227, 0], ["Be", "4a", 0.0719, 0.6258, 0.0014], ["Se", "4a", 0.0534, 0.5982, 0.6575], ["Se", "4a", 0.109, 0.1518, 0.5961]], "relaxed_in": "r²SCAN", "starting_structure": "a calculated one from the Alexandria database"}, "values": {"host_band_gap_eV": 3.31, "stable_charges": [2, 1, 0, -1], "transition_levels": [{"charges": "+2/+1", "above_valence_band_eV": 2.2, "below_conduction_band_eV": 1.11}, {"charges": "+1/0", "above_valence_band_eV": 2.93, "below_conduction_band_eV": 0.38}, {"charges": "0/-1", "above_valence_band_eV": 2.93, "below_conduction_band_eV": 0.38}]}, "ground_state": {"method": "r²SCAN", "program": "our DFT code", "energy_above_hull_meV_per_atom": 26, "magnetic_order": "none"}, "notes_on_the_results": {"notes": ["VASP then ran DD-RSH-CAM on five of the defect's structures and on the perfect cell, with the atoms held. Those are the states that were stable in r²SCAN or might become so, and the hybrid hasn't tested any other charge. The valence-band top is the perfect cell's highest level, moved by r²SCAN's step from its k-point to the true top, and the gap of 3.3 eV is DD-RSH-CAM's by our DFT code. DD-RSH-CAM's share of exact exchange falls from 100% at short range to 16% at long range, which is the inverse of the crystal's electronic permittivity, and is half way between at 0.4 Å.", "As the Fermi level rises through the gap, the defect's charge goes from +2 to +1, then 0, then −1. (+2/+1) lies 2.20 eV above the valence-band top and 1.11 eV below the conduction-band bottom. (+1/0) lies 2.93 eV above the valence-band top and 0.38 eV below the conduction-band bottom. (0/−1) lies 2.93 eV above the valence-band top and 0.38 eV below the conduction-band bottom.", "Counting from the valence-band top, the study from r²SCAN's energies, in HSE06's gap of 2.8 eV, has (+2/+1) at 1.81 eV; (+1/−1) at 2.55 eV. That puts (+2/+1) 1.01 eV and (+1/−1) 0.27 eV below HSE06's conduction-band bottom.", "At a charge of +2, it has 3 Se at 2.15 Å and 2 Be at 2.49 to 2.60 Å. At a charge of +1, with one unpaired electron and 68% of the atoms' spin on one Cd, one Be and one Se, it has 3 Se at 2.22 Å, 1 Cd at 2.39 Å and 1 Be at 2.65 Å. At a charge of 0, it has 3 Se at 2.25 to 2.32 Å, 2 Be at 2.40 to 2.52 Å and 1 Cd at 2.43 Å, and one Cd atom has moved 0.8 Å towards it. At a charge of −1, with one unpaired electron and 61% of the atoms' spin on one Be and two Cd, it has 2 Se at 2.11 to 2.28 Å, 2 Cd at 2.33 to 2.39 Å and 1 Be at 2.41 Å, and one Se atom has moved 1.1 Å away from it.", "At a charge of −1 the defect has more electrons than its kind usually holds. The extra electrons may be trapped on the host's atoms beside it, and no run shows whether they would be lower if trapped far away.", "The charge 0 is stable by only 0.01 eV, which is within this method's error, so it may not be stable at all."], "on_the_method": {"known_error": "This sort of defect wasn't checked systematically, but donors' levels deeper than 0.1 eV were 0.4 eV from measured ones on average, and anion vacancies' 0.2 eV."}}, "run_times": {"this_property": ["Our DFT code, r²SCAN DFPT permittivity and Born charges with their ground state (16 atoms, 48 k-points, further k-points of its own for the field's response): 68 s on 16 vCPUs (AMD EPYC).", "Our DFT code, RPA@r²SCAN dielectric matrix at one q-point with its ground state (16 atoms, 2 k-points, 1,483 empty bands, 150 eV screening cutoff): 55 s on 16 vCPUs (AMD EPYC).", "Our DFT code, DD-RSH-CAM single point (16 atoms, 36 k-points): 2.7 min on 16 vCPUs (AMD EPYC).", "Our DFT code, r²SCAN single point (16 atoms, 36 k-points): 16 s on 4 vCPUs (AMD EPYC).", "Our DFT code, HSE06 single point (16 atoms, 36 k-points): 1.8 min on 16 vCPUs (AMD EPYC).", "Our DFT code, r²SCAN single point with band energies (16 atoms, 54 k-points, bands at 4 k-points): 22 s on 4 vCPUs (AMD EPYC).", "Our DFT code, r²SCAN DFPT Γ-point phonons, permittivity and Born charges with their ground state (16 atoms, 48 k-points, further k-points of its own for the field's response): 2.9 min on 16 vCPUs (AMD EPYC).", "pydefect, finite-size charge corrections, 24 runs: 2 to 3 s each on 4 vCPUs (AMD EPYC), summing to 55 s.", "Its runs, timed or not, include those on the perfect crystal, and the semilocal search for the defect's structures."]}}